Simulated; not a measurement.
{"formula": "Na2Cu4S3", "space_group": "C2/m", "property": "point defect", "of": {"defect": "interstitial H"}, "method": {"name": "HSE06 supercell at one k-point, with the atoms held where r²SCAN left them after a search in PBEsol, and corrected for its size", "program": "VASP 6.6.1, with our DFT code for the band gap and the permittivities, our DFT code for the step to the valence-band top, and pydefect 0.10.1 for the correction", "known_error": "Hydrogen's levels were 0.09 eV from measured ones on average in eight semiconductors. Any check of this hybrid's levels against measurement, here or in the notes, used r²SCAN's step from the supercell's highest filled level to the valence-band top. None was repeated with the hybrid's own step, which is used here. That step is calculated in our DFT code, and is taken to be the same in VASP."}, "notes": ["Only its likeliest places were calculated, so a lower one may have been missed. Only the nearest neighbours are listed, so longer bonds may be left out.", "The remaining notes are on the crystal's structure and ground state.", "r²SCAN puts Cu's and Ag's filled d levels too high, so such a compound's gap is typically 0.6 to 1.1 eV too narrow, and can close."], "caution": "Some of these results are doubtful; see the notes after them.", "values": {"host_band_gap_eV": 0.78, "stable_charges": [1, -1], "transition_levels": [{"charges": "+1/-1", "above_valence_band_eV": 0.19, "below_conduction_band_eV": 0.59}]}, "structure": {"cell": {"a": 15.959, "b": 3.798, "c": 10.198, "beta": 107.92}, "sites": [["Na", "4i", 0.1688, 0, 0.3423], ["Na", "4i", 0.3122, 0, 0.1573], ["Cu", "4i", 0.0896, 0, 0.0079], ["Cu", "4i", 0.0863, 0, 0.5869], ["Cu", "4i", 0.475, 0, 0.8676], ["Cu", "4i", 0.4843, 0, 0.6178], ["S", "4i", 0.0282, 0, 0.7722], ["S", "4i", 0.3355, 0, 0.8859], ["S", "4i", 0.3509, 0, 0.4554]], "relaxed_in": "r²SCAN", "starting_structure": "a measured one from the Crystallography Open Database"}, "ground_state": {"method": "r²SCAN", "program": "our DFT code", "energy_above_hull_meV_per_atom": 19, "magnetic_order": "none"}, "notes_on_the_results": {"notes": ["Charges from +1 to −1 were calculated, in a supercell of 54 atoms whose images lie 9.8 Å apart. There, at one mean-value k-point, away from Γ, VASP relaxed twelve defect structures with PBEsol, and then, with r²SCAN, the best at each charge that the defect held. A relaxation stops, often at its first step in the second functional, once it is predicted to gain under 4 meV more in the first or 8 meV in the second, and that gain is counted. One that runs out of steps may have up to 50 meV left. The size correction (after Kumagai and Oba) uses a static permittivity of 10.3 to 16.0 by axis, from our DFT code's perturbation theory with r²SCAN. That functional gives this crystal a direct gap of only 0.13 eV, so the permittivity is a rough one, from a coarse k-mesh that avoids the points of high symmetry.", "VASP then ran HSE06 on two of the defect's structures and on the perfect cell, with the atoms held. Those are the states that were stable in r²SCAN or might become so, and the hybrid hasn't tested any other charge. The valence-band top is the perfect cell's highest level, moved by HSE06's own step from its k-point to the true top, and the gap of 0.8 eV is HSE06's by our DFT code. The step from the perfect cell's highest filled level to the valence-band top is 0.18 eV, by two HSE06 runs in our DFT code on r²SCAN's structures: the perfect supercell at its one k-point, and the crystal's own cell on a k-mesh. Having only one k-point shifts that level, usually downwards through the exact exchange, and counting the step from it cancels that error.", "As the Fermi level rises through the gap, the defect's charge goes from +1 to −1. (+1/−1) lies 0.19 eV above the valence-band top and 0.59 eV below the conduction-band bottom. It takes more than one electron at once (negative U), and there the charge 0 lies 0.15 eV higher by a hydrogen-like estimate.", "Counting from the valence-band top, the study from r²SCAN's energies, in the same gap, has (+1/−1) at 0.22 eV.", "At a charge of +1, it has 1 S at 1.38 Å. At a charge of −1, it has 4 Cu at 1.66 to 1.74 Å."]}, "run_times": {"this_property": ["Our DFT code, r²SCAN single point (18 atoms, 36 k-points): 15 s on 4 vCPUs (AMD EPYC).", "Our DFT code, HSE06 single point, 2 runs (18 atoms, 60 k-points): 3.0 to 3.8 min each on 16 vCPUs (AMD EPYC).", "Our DFT code, HSE06 single point with band energies (18 atoms, 60 k-points, bands at 5 k-points): 6.9 min on 16 vCPUs (AMD EPYC).", "Our DFT code, r²SCAN single point with band energies (18 atoms, 60 k-points, bands at 4 k-points): 18 s on 4 vCPUs (AMD EPYC).", "Our DFT code, r²SCAN DFPT permittivity and Born charges with their ground state (18 atoms, 36 k-points): 5.8 min on 16 vCPUs (AMD EPYC).", "Our DFT code, r²SCAN DFPT Γ-point phonons with their ground state (18 atoms, 36 k-points): 30 min on 16 vCPUs (AMD EPYC).", "pydefect, finite-size charge corrections, 14 runs: 2 to 3 s each on 4 vCPUs (AMD EPYC), summing to 38 s.", "Our DFT code, HSE06 single point of the perfect supercell for the step to the valence-band top (54 atoms, 1 k-point): 26 s on 16 vCPUs (Intel Xeon).", "Our DFT code, HSE06 single point with band edges for the step to the valence-band top (18 atoms, 84 k-points): 53 s on 16 vCPUs (Intel Xeon).", "Its runs, timed or not, include those on the perfect crystal, and the semilocal search for the defect's structures."]}}